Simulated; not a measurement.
{"formula": "C3H19NNa2O12P2", "space_group": "P-1", "property": "effective masses", "method": {"name": "r²SCAN+rVV10 without spin–orbit coupling or phonons, as the bare bands' conductivity masses, averaged over each edge's carriers at 300 K", "program": "The DFT code and BoltzTraP2 26.3.1", "known_error": "We have no test on bands as narrow as its holes', whose masses depend strongly on the functional, and whose real carriers often hop as small polarons, while in our tests the electrons' masses of 12 semiconductors were 8% off HSE06's."}, "notes": ["A carrier's mass is the harmonic mean over directions.", "The distance to the next band is the least at one k-point, among the states within 0.1 eV of the edge.", "A density-of-states mass gives the effective density of states at 300 K, and can lie under the conductivity mass where a band isn't parabolic.", "Values are capped at 50 mₑ. A heavier mass is only rough, and the interpolation's noise can make it far too light.", "Coordinates of k are in the reciprocal axes of the conventional cell.", "The remaining notes are on the crystal's structure and ground state.", "The gap in r²SCAN+rVV10 is typically 20 to 30% too narrow, by our tests."], "structure": {"cell": {"a": 5.867, "b": 10.768, "c": 11.073, "alpha": 113.9, "beta": 93.5, "gamma": 91.96}, "sites": [["Na", "2i", 0.0993, 0.3347, 0.1264], ["Na", "2i", 0.3131, 0.1493, 0.8465], ["C", "2i", 0.2273, 0.7599, 0.5393], ["C", "2i", 0.2357, 0.6436, 0.5842], ["C", "2i", 0.4239, 0.6589, 0.692], ["P", "2i", 0.3986, 0.5067, 0.7324], ["P", "2i", 0.4167, 0.8157, 0.8442], ["O", "2i", 0.0758, 0.9777, 0.1468], ["O", "2i", 0.0824, 0.3268, 0.9041], ["O", "2i", 0.1751, 0.8351, 0.8875], ["O", "2i", 0.2212, 0.535, 0.8335], ["O", "2i", 0.2244, 0.9488, 0.3756], ["O", "2i", 0.3222, 0.3818, 0.6028], ["O", "2i", 0.3426, 0.1368, 0.6279], ["O", "2i", 0.3503, 0.3317, 0.3486], ["O", "2i", 0.3636, 0.5119, 0.2159], ["O", "2i", 0.378, 0.6849, 0.1004], ["O", "2i", 0.3931, 0.1854, 0.0603], ["O", "2i", 0.4758, 0.9343, 0.7956], ["N", "2i", 0.1202, 0.7069, 0.4012], ["H", "2i", -0.0118, 0.0518, 0.1389], ["H", "2i", 0.0464, 0.3343, 0.6042], ["H", "2i", 0.0857, 0.6812, 0.1078], ["H", "2i", 0.0694, 0.6273, 0.617], ["H", "2i", 0.1137, 0.9211, 0.056], ["H", "2i", 0.1141, 0.7861, 0.3714], ["H", "2i", 0.1315, 0.4044, 0.8847], ["H", "2i", 0.1262, 0.8415, 0.6012], ["H", "2i", 0.1657, 0.9575, 0.2952], ["H", "2i", 0.2149, 0.6315, 0.3356], ["H", "2i", 0.2628, 0.5506, 0.4978], ["H", "2i", 0.2781, 0.0744, 0.5391], ["H", "2i", 0.3478, 0.2272, 0.6252], ["H", "2i", 0.3812, 0.9186, 0.3615], ["H", "2i", 0.3576, 0.351, 0.4441], ["H", "2i", 0.358, 0.6359, 0.0037], ["H", "2i", 0.3977, 0.8037, 0.5403], ["H", "2i", 0.3866, 0.6134, 0.1348], ["H", "2i", 0.3562, 0.0447, 0.1918]], "relaxed_in": "r²SCAN+rVV10", "starting_structure": "a measured one from the Crystallography Open Database"}, "values": {"electron_mass_mₑ": 0.98, "electron_masses_by_direction_mₑ": {"at 13° from a": 0.73, "at 16° from [111]": 0.95, "at 13° from [01−1]": 1.6}, "electron_density_of_states_mass_mₑ": 1.0, "effective_density_of_conduction_states_at_300_K_per_cm3": 2.5e+19, "conduction_bottom_at": "Γ", "distance_to_the_next_conduction_band_eV": 0.71, "hole_mass_mₑ": 14, "hole_masses_by_direction_mₑ": {"at 3° from [011]": 6.2, "at 3° from the normal to the bc plane": 21, "at 2° from [01−1]": "over 50"}, "hole_density_of_states_mass_mₑ": 8.7, "effective_density_of_valence_states_at_300_K_per_cm3": 6.4e+20, "valence_top_at": "zone-boundary point k = (0.5, 0, 0)", "distance_to_the_next_valence_band_eV": 0.26}, "ground_state": {"method": "r²SCAN+rVV10", "program": "dft", "energy_above_hull_meV_per_atom": 73, "magnetic_order": "none"}, "notes_on_the_results": {"notes": ["Holes, whose edge lies at the zone-boundary point k = (0.5, 0, 0): 6.15 mₑ at 3° from [011], 21.0 at 3° from the normal to the bc plane and 89 at 2° from [01−1], with a harmonic mean of 13.5. Their density-of-states mass, with all bands and valleys, is 8.68 mₑ. At the edge's own wavevector, the next band lies 0.35 eV lower. Among the states within 0.1 eV of the edge, that vertical distance falls to about 0.26 eV."]}, "run_times": {"this_property": ["r²SCAN+rVV10 single point with band energies, 5 runs (78 atoms, 16 k-points): from 37 s (bands at 50 k-points) to 2.3 min (bands at 320 k-points) on 16 vCPUs (AMD EPYC), summing to 6.1 min.", "BoltzTraP2, band interpolation and Boltzmann transport (78 atoms, 4 bands, 579 irreducible k-points): 3 s on 4 vCPUs (Intel Xeon).", "Together these used 98 vCPU-minutes."]}}